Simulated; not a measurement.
{"formula": "Ni2Ge", "space_group": "P4/nmm", "property": "optical response and colour of a metal", "method": {"name": "r²SCAN", "program": "dft", "known_error": "In our tests on 21 metals, its reflectance near 633 nm missed the measured one by 4 percentage points in the median, but by 19 to 28 in copper, TiN and AuAl₂, and in an earlier test by 38 in VN."}, "notes": ["The spectrum is that of independent particles, without local fields or spin–orbit coupling. The free electrons' damping isn't calculated, but taken as 0.1 eV. The transitions between bands are smeared by 0.1 eV, and their lifetimes, which would smooth peaks and dips, are left out.", "A reflectance is a flat surface's at normal incidence, and the colour is that of its mirror reflection in daylight. They and ε are means over polarisations. The film is free-standing and has that mean ε, and the sunlight is AM1.5G. The sphere is far smaller than the wavelength, and a value for a range is a mean over photon energy.", "The lowest plasmon is taken as the first energy at which ε₁ rises through zero with an ε₂ under 2, or under 5 if that zero is sharp. The strongest peak of energy loss can lie far higher. Over 8 eV ε₁ often grazes zero, so the plasmon can be many eV wide, and another zero could have counted. Its energy hasn't been tested against measurement."], "caution": "The crystal's structure or ground state is in some doubt; see the notes after the results.", "structure": {"origin_choice": 2, "cell": {"a": 3.492, "c": 5.953}, "sites": [["Ni", "2a", 0.75, 0.25, 0], ["Ni", "2c", 0.25, 0.25, 0.3479], ["Ge", "2c", 0.25, 0.25, 0.7336]], "relaxed_in": "r²SCAN", "starting_structure": "a calculated one from the Alexandria database"}, "values": {"unscreened_plasma_energy_of_free_electrons_eV": 3.07, "least_unscreened_plasma_energy_over_polarisations_eV": 2.72, "polarisation_of_plasmon_and_onset": "across c", "lowest_plasmon_eV": 18.17, "interband_onset_eV": null, "reflectance_percent": {"450 nm": 48, "550 nm": 60, "633 nm": 60, "650 nm": 60}, "permittivity_at_633_nm": {"ε1": -3.3, "ε2": 22}, "interband_ε2": {"0.5 eV": 67, "0.75 eV": 61, "1 eV": 61, "1.25 eV": 40, "1.5 eV": 25, "2 eV": 21, "3 eV": 9.2, "5 eV": 9.2}, "plasmonic_quality_−ε1/ε2_at_633_nm": 0.15, "colour_CIELAB": {"L*": 81, "a*": -3, "b*": 10, "C*": 10}, "sunlight_absorbed_by_an_opaque_piece_percent": 39, "daylight_through_a_10_nm_film_percent": 23, "width_of_hyperbolic_range_eV": 0.0, "absorption_of_a_small_sphere_in_water_um2_per_um3": {"400 to 700 nm": 19, "700 to 1350 nm": 4.3}, "mean_interband_ε2_from_800_to_2500_nm": 52}, "ground_state": {"method": "r²SCAN", "program": "dft", "energy_above_hull_meV_per_atom": 25, "magnetic_order": "none"}, "notes_on_the_results": {"notes": ["The free electrons' plasma energy is 3.07 eV (3.2 across c and 2.7 along c). The plasmon is given for light polarised across c, where the crystal conducts best. That polarisation's ε₁ first rises through zero at 0.34 eV, but with an ε₂ of 76 that is too damped to count as a plasmon. The lowest zero that is sharp, or has little loss, is the plasmon at 18.17 eV.", "Up to 8 eV, the mean ε₂ of the transitions between bands has local peaks of 73 at 0.6 eV and 12 at 4.2 eV. For light polarised across c, the ε₂ of the transitions between bands is already over 1 at 0.3 eV, the lowest energy that is looked at, so no onset is given. A clear window, in which it stays under 1 just above the plasmon, is looked for only where the plasmon lies under 5 eV.", "At 633 nm, depending on the polarisation, it reflects 57% across c and 65% along c, a contrast of 8 points.", "The absorption of a small sphere of it in water has no strong, clear peak between 0.5 and 5 eV, but rises to 52 μm² per μm³ by 5 eV. The sphere's plasmon needs ε₁ near −3.5 and a small ε₂.", "From 4.48 eV to 5.24 eV, ε₁ is negative for one polarisation and positive for another, and that is the widest of several such stretches. But to count as hyperbolic it has to be larger in size than ε₂ in both, and no such range is 0.05 eV wide. Within that stretch it comes nearest at 5.00 eV, where ε is −1.5 + 8.8i across c and 2.5 + 10i along c.", "The remaining notes are on the crystal's structure and ground state.", "Another structure of this formula, one from the Materials Project in space group Pnma, lies 22 meV per atom below the crystal."]}, "run_times": {"this_property": ["r²SCAN single point with independent-particle optics (6 atoms, 810 k-points, 405-point k-mesh for the optics, 96 bands, k·p interpolation between the k-points): 63 s on 4 vCPUs (AMD EPYC)."]}}